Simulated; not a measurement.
{"material": "amorphous SiO₂/largely crystalline HfO₂ with an oxide layer of 75% Sn and 25% Lu", "family": "dipole layers between amorphous silica and largely crystalline hafnia", "design": {"dopant": "Lu", "codopant": "Sn", "share": 75}, "added_cations_1e14_per_cm2": {"Lu": 1.81, "Sn": 5.44}, "method": "Learned potentials made this structure. NEP89 quenched the two films, and PET-MAD relaxed them, and then, with every mass set to 25 u, melted the middle of the stack at 5000 K, held it at 3200 K for 4.5 ps, cooled it to 1400 K in 9 ps and then to 100 K, and relaxed it. r²SCAN at 500 eV (PAW, Γ point, dipole correction) then relaxed it for up to 12 steps, towards 0.12 eV/Å. Atoms tagged 0 stayed where the potentials put them, and those tagged 2 moved as one body. The undoped stacks' and crystalline oxides' values were calculated beforehand in the DFT code, with the same PAW files. A threshold shift is the vacuum step of a blank, which is the same stack with a layer of HfO₂, less this stack's.", "check_against_measurements": "This method missed its check: for six elements, differences between mean shifts were 0.32 V off, where 0.25 was allowed and predicting no change gives 0.44. That supports a large change's direction, and not its size. The other quantities are unchecked. No measured shift was compared for Lu. No measured shift was compared for Sn.", "limits": "There is no silicon channel, gate metal or fixed charge, and the layer was put at the interface by hand. The potentials have no explicit long-range electrostatics. PET-MAD's energies favour large dipoles more than r²SCAN's do, so it probably exaggerates differences between layers. The slab's free faces can set its gap. The melt's height is fixed by an assumed volume for each oxide, which the added thickness mostly repeats.", "note": "This is one small glass. Its step scatters from glass to glass by 0.6 to 1.2 V, depending on the layer, so only the mean of many is a prediction. A state's shares are as the DFT code divides it among the atoms, and another division would give other shares.", "zero_of_the_shifts": "The blank only adds HfO₂ to HfO₂, which should shift nothing, yet its vacuum step lies 0.26 ± 0.05 V from that of the stack with no layer, for an unknown cause. So the zero of these shifts is unsure by about that much, and those from the blank were mostly more negative than the measured ones. This layer's mean shift is negative from the blank and positive from the stack with no layer, so the calculation doesn't show which way it moves a threshold.", "threshold_shift_of_all_cells_V": {"mean": -0.09, "standard_error": 0.071, "cells": 122, "mean_from_the_stack_with_no_layer": 0.162}, "r2SCAN": {"vacuum_step_hafnia_less_silica_eV": -2.352, "slab_gap_eV": 2.698, "highest_filled_state_shares": {"O": 0.94, "Si": 0.03, "Hf": 0.0, "Sn": 0.01, "Lu": 0.03}, "lowest_empty_state_shares": {"O": 0.59, "Si": 0.02, "Hf": 0.05, "Sn": 0.33, "Lu": 0.01}, "threshold_shift_V": 1.386, "largest_force_left_eV_per_angstrom": 0.071, "dopants": {"Lu": {"effective_coordination_number": 5.56, "oxygen_bond_angstrom": 2.218, "share_of_its_oxygens_on_Si": 0.25, "share_of_its_oxygens_on_Hf": 0.67}, "Sn": {"effective_coordination_number": 5.06, "oxygen_bond_angstrom": 2.034, "share_of_its_oxygens_on_Si": 0.41, "share_of_its_oxygens_on_Hf": 0.45}}, "Si_O_Si_bridges": 40, "oxygens_on_one_Si": 16, "O_O_bonds": 0}, "HSE06_on_that_structure": {"vacuum_step_hafnia_less_silica_eV": -2.467, "slab_gap_eV": 3.81}, "structure_from_the_learned_potentials": {"cell_angstrom": [10.5, 10.5, 29.0], "elements": "O Si Si Si O O O Si O O O O O O O Si O O Si Si O O Si O O Si O O Si O Si O Si O Si O O O Si O O O O O Si Si O O O Si O O O O Si O O Si O O O O O Si O Si O Si Si Si O O O O Hf O O O Hf Hf O Hf O Hf Hf O O Hf O O O O Hf O O O O Hf Hf O O O Hf O O Hf O O O O Hf O Hf Hf O O Hf Hf Hf O O O O O O O O O Hf O O Hf Hf Hf Hf O O O O Hf O O O O O O O O Sn O O O O Sn Sn O Lu Sn O Sn O Lu O O O Sn O", "tags": "00010101100101010011101101110001011110000001000010010101011110101100010112121211111222221212111212222222112122211212121121221211112122121122211111111111111111111111111", "positions_angstrom": [[7.743, 0.365, 5.484], [9.655, 6.299, 8.103], [7.18, 1.645, 6.359], [8.727, 7.304, 10.957], [1.966, 5.513, 5.686], [2.716, 3.981, 9.598], [10.245, 7.582, 7.318], [2.095, 9.197, 10.264], [1.139, 10.408, 10.737], [6.762, 8.245, 5.29], [7.498, 1.3, 7.937], [9.392, 0.905, 10.272], [8.402, 5.485, 7.452], [9.627, 3.772, 16.334], [0.429, 5.288, 8.024], [8.374, 10.404, 11.078], [3.124, 0.401, 6.71], [3.268, 7.054, 7.448], [8.19, 8.749, 15.167], [2.03, 3.73, 11.046], [3.947, 8.909, 13.822], [9.973, 4.476, 5.733], [5.701, 6.139, 11.015], [4.869, 7.116, 12.023], [5.882, 6.712, 7.277], [9.988, 2.27, 16.799], [8.946, 8.885, 11.226], [7.118, 10.185, 10.055], [1.796, 0.036, 7.58], [5.55, 1.588, 6.16], [4.544, 6.226, 8.035], [9.801, 6.581, 11.941], [3.195, 3.532, 8.127], [9.225, 6.862, 9.502], [0.589, 7.7, 14.754], [7.786, 7.71, 16.318], [1.795, 8.089, 15.818], [1.057, 1.199, 8.475], [6.973, 10.341, 8.486], [4.412, 6.795, 5.15], [4.245, 4.676, 7.653], [9.366, 8.758, 5.298], [4.045, 2.17, 8.236], [1.492, 5.21, 11.566], [7.913, 9.271, 5.879], [8.308, 4.665, 6.055], [7.144, 5.593, 5.251], [2.264, 9.379, 8.626], [3.073, 3.142, 12.108], [2.872, 6.86, 5.871], [5.365, 10.351, 8.128], [4.914, 6.366, 9.6], [7.734, 9.245, 7.527], [3.452, 9.445, 11.155], [6.051, 6.814, 5.665], [0.837, 2.623, 10.751], [7.751, 3.126, 6.029], [3.697, 10.078, 12.626], [9.761, 8.659, 14.655], [1.47, 7.748, 10.7], [6.973, 8.496, 13.97], [1.903, 3.441, 7.115], [10.375, 6.355, 15.317], [0.908, 4.65, 6.592], [0.681, 2.45, 18.036], [0.929, 6.702, 11.843], [0.64, 10.018, 6.609], [0.274, 8.526, 6.118], [4.538, 0.976, 7.278], [0.479, 1.21, 10.036], [1.712, 7.989, 5.48], [7.915, 0.512, 12.487], [5.977, 5.995, 18.188], [2.18, 5.799, 22.028], [9.908, 2.23, 19.778], [10.153, 2.304, 21.822], [8.437, 5.744, 18.123], [2.18, 9.299, 22.031], [4.659, 2.256, 19.672], [4.681, 5.916, 19.761], [5.022, 0.514, 12.711], [9.827, 5.716, 19.666], [6.045, 4.063, 20.003], [3.646, 9.298, 23.429], [6.31, 0.555, 22.327], [7.426, 2.306, 22.03], [4.898, 5.804, 21.845], [6.31, 7.553, 22.327], [0.765, 0.609, 20.121], [4.941, 0.552, 23.802], [0.794, 7.546, 20.187], [7.756, 4.055, 23.846], [9.942, 9.295, 19.73], [5.523, 4.035, 16.725], [0.781, 3.982, 20.132], [7.423, 9.304, 22.032], [3.574, 0.532, 19.769], [3.646, 2.298, 23.429], [8.903, 2.303, 23.41], [10.195, 7.553, 23.776], [7.755, 0.556, 23.844], [10.151, 5.802, 21.822], [3.645, 5.798, 23.427], [4.898, 9.304, 21.846], [4.765, 5.369, 14.287], [1.877, 1.65, 14.517], [2.498, 7.548, 23.845], [6.079, 2.034, 18.059], [2.498, 4.048, 23.845], [4.941, 7.55, 23.802], [1.066, 0.548, 22.31], [3.431, 2.436, 17.942], [1.955, 7.577, 18.505], [1.066, 4.048, 22.307], [6.087, 9.297, 18.27], [2.498, 0.548, 23.85], [7.098, 4.256, 18.274], [8.903, 5.802, 23.409], [2.103, 4.114, 18.466], [5.161, 0.099, 15.746], [10.196, 4.05, 23.778], [3.447, 7.578, 19.945], [10.194, 0.553, 23.777], [4.941, 4.052, 23.803], [8.708, 0.586, 20.056], [4.899, 2.305, 21.846], [6.053, 0.574, 20.185], [3.392, 9.09, 17.929], [4.679, 9.272, 19.701], [6.022, 7.556, 20.194], [2.181, 2.297, 22.031], [7.435, 7.609, 18.291], [1.065, 7.549, 22.307], [8.902, 9.302, 23.41], [7.357, 0.403, 18.554], [7.425, 5.804, 22.03], [2.518, 0.436, 16.099], [0.163, 1.368, 15.705], [7.756, 7.553, 23.844], [6.31, 4.054, 22.328], [10.151, 9.303, 21.822], [6.224, 2.29, 14.539], [8.808, 7.509, 19.856], [0.818, 5.806, 18.286], [0.811, 9.223, 18.26], [5.733, 4.641, 11.569], [0.909, 3.306, 13.898], [7.214, 6.788, 11.061], [3.564, 9.25, 15.866], [8.703, 3.867, 19.666], [3.377, 5.898, 18.061], [3.524, 4.084, 19.897], [8.607, 9.368, 18.199], [4.962, 2.102, 16.199], [4.197, 5.46, 16.224], [8.769, 1.83, 17.789], [4.869, 3.467, 13.061], [5.299, 7.333, 13.884], [2.283, 4.547, 16.317], [6.603, 0.389, 13.986], [7.888, 10.332, 15.441], [2.063, 0.522, 18.225], [1.319, 7.328, 13.326], [2.368, 0.309, 13.195], [4.644, 7.447, 15.858], [0.567, 4.597, 15.247], [3.582, 2.662, 14.869]]}, "structure_after_r2SCAN": {"cell_angstrom": [10.5, 10.5, 29.0], "elements": "O Si Si Si O O O Si O O O O O O O Si O O Si Si O O Si O O Si O O Si O Si O Si O Si O O O Si O O O O O Si Si O O O Si O O O O Si O O Si O O O O O Si O Si O Si Si Si O O O O Hf O O O Hf Hf O Hf O Hf Hf O O Hf O O O O Hf O O O O Hf Hf O O O Hf O O Hf O O O O Hf O Hf Hf O O Hf Hf Hf O O O O O O O O O Hf O O Hf Hf Hf Hf O O O O Hf O O O O O O O O Sn O O O O Sn Sn O Lu Sn O Sn O Lu O O O Sn O", "tags": "00010101100101010011101101110001011110000001000010010101011110101100010112121211111222221212111212222222112122211212121121221211112122121122211111111111111111111111111", "positions_angstrom": [[7.743, 0.365, 5.484], [9.655, 6.299, 8.103], [7.18, 1.645, 6.359], [8.756, 7.278, 10.964], [1.966, 5.513, 5.686], [2.714, 3.976, 9.595], [10.245, 7.582, 7.318], [2.117, 9.181, 10.241], [1.163, 10.388, 10.733], [6.762, 8.245, 5.29], [7.498, 1.3, 7.937], [9.413, 0.869, 10.25], [8.402, 5.485, 7.452], [9.633, 3.667, 16.146], [0.429, 5.288, 8.024], [8.398, 10.377, 11.054], [3.124, 0.401, 6.71], [3.268, 7.054, 7.448], [8.223, 8.677, 15.071], [2.029, 3.696, 11.03], [4.045, 8.869, 13.685], [9.973, 4.476, 5.733], [5.745, 6.091, 10.961], [4.883, 7.048, 11.959], [5.882, 6.712, 7.277], [10.036, 2.159, 16.557], [8.956, 8.86, 11.23], [7.124, 10.171, 10.057], [1.796, 0.036, 7.58], [5.55, 1.588, 6.16], [4.544, 6.226, 8.035], [9.848, 6.567, 11.939], [3.195, 3.532, 8.127], [9.242, 6.848, 9.51], [0.611, 7.62, 14.695], [7.767, 7.563, 16.125], [1.833, 7.94, 15.772], [1.057, 1.199, 8.475], [6.973, 10.341, 8.486], [4.412, 6.795, 5.15], [4.245, 4.676, 7.653], [9.366, 8.758, 5.298], [4.045, 2.17, 8.236], [1.527, 5.179, 11.568], [7.913, 9.271, 5.879], [8.308, 4.665, 6.055], [7.144, 5.593, 5.251], [2.264, 9.379, 8.626], [3.086, 3.053, 12.054], [2.872, 6.86, 5.871], [5.365, 10.351, 8.128], [4.94, 6.368, 9.583], [7.734, 9.245, 7.527], [3.528, 9.415, 11.042], [6.051, 6.814, 5.665], [0.832, 2.6, 10.745], [7.751, 3.126, 6.029], [3.786, 10.045, 12.504], [9.81, 8.612, 14.611], [1.507, 7.728, 10.68], [7.032, 8.486, 13.838], [1.903, 3.441, 7.115], [10.356, 6.273, 15.188], [0.908, 4.65, 6.592], [0.74, 2.346, 17.78], [0.974, 6.677, 11.809], [0.64, 10.018, 6.609], [0.274, 8.526, 6.118], [4.538, 0.976, 7.278], [0.494, 1.186, 10.027], [1.712, 7.989, 5.48], [7.976, 0.506, 12.47], [6.011, 5.899, 17.995], [2.206, 5.69, 21.791], [9.939, 2.109, 19.532], [10.179, 2.195, 21.584], [8.472, 5.64, 17.916], [2.207, 9.191, 21.794], [4.723, 2.153, 19.456], [4.698, 5.814, 19.534], [5.084, 0.519, 12.618], [9.864, 5.6, 19.432], [6.084, 3.963, 19.801], [3.672, 9.19, 23.191], [6.337, 0.447, 22.089], [7.452, 2.198, 21.792], [4.924, 5.696, 21.607], [6.337, 7.445, 22.09], [0.807, 0.514, 19.891], [4.967, 0.444, 23.564], [0.831, 7.437, 19.944], [7.783, 3.947, 23.608], [9.974, 9.179, 19.498], [5.499, 3.969, 16.576], [0.816, 3.866, 19.894], [7.449, 9.196, 21.794], [3.624, 0.445, 19.556], [3.672, 2.189, 23.191], [8.929, 2.195, 23.172], [10.221, 7.445, 23.539], [7.781, 0.448, 23.607], [10.178, 5.694, 21.584], [3.671, 5.69, 23.189], [4.924, 9.195, 21.608], [4.877, 5.273, 14.132], [1.93, 1.622, 14.29], [2.524, 7.439, 23.607], [6.177, 1.976, 17.854], [2.524, 3.94, 23.607], [4.968, 7.441, 23.564], [1.092, 0.44, 22.072], [3.501, 2.321, 17.712], [1.984, 7.482, 18.242], [1.092, 3.94, 22.069], [6.123, 9.186, 18.05], [2.524, 0.44, 23.612], [7.115, 4.161, 18.059], [8.929, 5.694, 23.172], [2.134, 4.009, 18.232], [5.184, 0.043, 15.61], [10.223, 3.942, 23.54], [3.481, 7.478, 19.7], [10.22, 0.445, 23.54], [4.968, 3.944, 23.565], [8.74, 0.466, 19.818], [4.925, 2.197, 21.608], [6.101, 0.475, 19.944], [3.432, 9.025, 17.726], [4.716, 9.175, 19.47], [6.052, 7.456, 19.973], [2.207, 2.189, 21.793], [7.458, 7.485, 18.112], [1.092, 7.441, 22.069], [8.928, 9.194, 23.172], [7.41, 0.28, 18.288], [7.451, 5.695, 21.792], [2.517, 0.346, 15.873], [0.199, 1.308, 15.42], [7.782, 7.444, 23.606], [6.337, 3.946, 22.09], [10.177, 9.195, 21.584], [6.318, 2.233, 14.481], [8.844, 7.392, 19.659], [0.852, 5.699, 18.061], [0.845, 9.137, 18.045], [5.777, 4.576, 11.458], [0.913, 3.27, 13.669], [7.253, 6.739, 11.107], [3.593, 9.182, 15.684], [8.739, 3.736, 19.415], [3.402, 5.786, 17.832], [3.556, 3.979, 19.661], [8.648, 9.223, 17.979], [4.976, 2.039, 16.052], [4.182, 5.363, 15.993], [8.866, 1.652, 17.558], [4.957, 3.317, 12.893], [5.396, 7.27, 13.781], [2.277, 4.458, 16.089], [6.65, 0.331, 13.929], [7.897, 10.241, 15.426], [2.108, 0.425, 18.024], [1.388, 7.291, 13.29], [2.437, 0.236, 13.047], [4.654, 7.358, 15.695], [0.535, 4.52, 15.034], [3.635, 2.596, 14.696]]}, "run_times": ["melt and quench of 2 cells with the learned potential PET-MAD, 64 runs (167 atoms): 2,305 to 6,877 s each on 4 vCPUs (AMD EPYC, Intel Xeon).", "r²SCAN relaxation, 128 runs (167 atoms): 154 to 1,148 s each on 16 vCPUs (AMD EPYC, Intel Xeon).", "HSE06 single point, 4 runs (167 atoms): 559 to 958 s each on 16 vCPUs (AMD EPYC, Intel Xeon)."]}